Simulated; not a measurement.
{"series": "Responses to fields and strains: ZrO2 with n Ge on cation sites, in a cell of 32 formula units, with the dopants filling adjacent cation planes in turn, normal to the polar phase's b axis, stress-free", "what_changes": "the number n", "about": "These values are gathered from the members' own records, and the series may have further members that aren't given here. A pair of members is compared in the methods that have both. The methods disagree on it if two put it in opposite orders, each by more than any stated margin, and it's otherwise too close to tell if one is within that margin. Signs are counted likewise. A percentage is null where the mean size is within the margin. Agreement between methods doesn't show that they're right.", "quantities": [{"quantity": "the polar phase's mean static permittivity", "methods_and_checks": ["DFT, for one domain at 0 K, from structures that the learned potential PET-MAD proposed. Each functional has its own relaxations. Against measurements, the static permittivity of stress-free cells in r²SCAN+rVV10 had errors of −31 to +145% (8 values) in HfO2 and its alloys and −11 to +27% (6 values) in ZrO2 and its alloys."], "members": [{"member": "n = 0 (Zr32O64)", "r²SCAN+rVV10": 25.0, "r²SCAN": 25.8, "PBEsol": 26.4, "LDA": 24.5, "HSE06": 24.8}, {"member": "n = 2 (Zr30Ge2O64)", "note": "In r²SCAN the polar cell lies 26% of the way from the pure phase to the tetragonal phase, so its piezoelectric constants can be far from an undistorted one's. In r²SCAN the polar cell would deform if it were wholly free, so its permittivity is only that of a held cell. The polar phase's ions don't respond linearly to fields of ±1 MV/cm in r²SCAN+rVV10, so its linear values may hold only for much smaller ones.", "r²SCAN+rVV10": 28.4, "PBEsol": 28.2, "LDA": 26.9}, {"member": "n = 4 (Zr28Ge4O64)", "note": "No value in r²SCAN+rVV10. It relaxed to a structure nearer to the tetragonal phase."}]}, {"quantity": "the polar phase's e33, in C/m²", "methods_and_checks": ["DFT, for one domain at 0 K, from structures that the learned potential PET-MAD proposed. Each functional has its own relaxations. Signs are for an axis along the polarisation, as counted from the fluorite structure. This quantity wasn't checked against measurements in HfO2 or ZrO2."], "members": [{"member": "n = 0 (Zr32O64)", "r²SCAN+rVV10": -1.66, "r²SCAN": -1.48, "PBEsol": -1.56, "LDA": -1.78, "HSE06": -1.41}, {"member": "n = 2 (Zr30Ge2O64)", "note": "In r²SCAN the polar cell lies 26% of the way from the pure phase to the tetragonal phase, so its piezoelectric constants can be far from an undistorted one's. In r²SCAN the polar cell would deform if it were wholly free. The polar phase's ions don't respond linearly to fields of ±1 MV/cm in r²SCAN+rVV10, so its linear values may hold only for much smaller ones.", "r²SCAN+rVV10": -2.27, "PBEsol": -1.94, "LDA": -2.25}, {"member": "n = 4 (Zr28Ge4O64)", "note": "No value in r²SCAN+rVV10. It relaxed to a structure nearer to the tetragonal phase."}], "agreement": {"margin": 0.015, "all methods": {"on_each_member's_sign": {"agree": 2, "disagree": 0}, "on_each_pair's_order": {"agree": 1, "disagree": 0}}, "PBEsol against r²SCAN+rVV10": {"on_each_member's_sign": {"agree": 2, "disagree": 0}, "on_each_pair's_order": {"agree": 1, "disagree": 0}, "mean_difference": 0.215, "mean_absolute_difference_as_percent_of_the_mean_size": 10.9, "mean_absolute_difference_in_changes_between_members_as_percent_of_their_mean_size": 37.7}, "LDA against r²SCAN+rVV10": {"on_each_member's_sign": {"agree": 2, "disagree": 0}, "on_each_pair's_order": {"agree": 1, "disagree": 0}, "mean_difference": -0.05, "mean_absolute_difference_as_percent_of_the_mean_size": 3.6, "mean_absolute_difference_in_changes_between_members_as_percent_of_their_mean_size": 23.0}}}, {"quantity": "the polar phase's d33 with its plane clamped, in pm/V", "methods_and_checks": ["DFT, for one domain at 0 K, from structures that the learned potential PET-MAD proposed. Each functional has its own relaxations. Signs are for an axis along the polarisation, as counted from the fluorite structure. This quantity wasn't checked against measurements in HfO2 or ZrO2."], "members": [{"member": "n = 0 (Zr32O64)", "r²SCAN+rVV10": -4.43, "r²SCAN": -3.9, "PBEsol": -4.29, "LDA": -4.76, "HSE06": -3.56}, {"member": "n = 2 (Zr30Ge2O64)", "note": "In r²SCAN the polar cell lies 26% of the way from the pure phase to the tetragonal phase, so its piezoelectric constants can be far from an undistorted one's. In r²SCAN the polar cell would deform if it were wholly free. The polar phase's ions don't respond linearly to fields of ±1 MV/cm in r²SCAN+rVV10, so its linear values may hold only for much smaller ones.", "r²SCAN+rVV10": -6.5, "PBEsol": -5.49, "LDA": -6.16}, {"member": "n = 4 (Zr28Ge4O64)", "note": "No value in r²SCAN+rVV10. It relaxed to a structure nearer to the tetragonal phase."}], "agreement": {"margin": 0.05, "all methods": {"on_each_member's_sign": {"agree": 2, "disagree": 0}, "on_each_pair's_order": {"agree": 1, "disagree": 0}}, "PBEsol against r²SCAN+rVV10": {"on_each_member's_sign": {"agree": 2, "disagree": 0}, "on_each_pair's_order": {"agree": 1, "disagree": 0}, "mean_difference": 0.575, "mean_absolute_difference_as_percent_of_the_mean_size": 10.5, "mean_absolute_difference_in_changes_between_members_as_percent_of_their_mean_size": 42.0}, "LDA against r²SCAN+rVV10": {"on_each_member's_sign": {"agree": 2, "disagree": 0}, "on_each_pair's_order": {"agree": 1, "disagree": 0}, "mean_difference": 0.005, "mean_absolute_difference_as_percent_of_the_mean_size": 6.1, "mean_absolute_difference_in_changes_between_members_as_percent_of_their_mean_size": 32.4}}}, {"quantity": "the tetragonal phase's mean static permittivity", "methods_and_checks": ["DFT, for one domain at 0 K, from structures that the learned potential PET-MAD proposed. Each functional has its own relaxations. Against measurements, the static permittivity of stress-free cells in r²SCAN+rVV10 had errors of −31 to +145% (8 values) in HfO2 and its alloys and −11 to +27% (6 values) in ZrO2 and its alloys."], "members": [{"member": "n = 0 (Zr32O64)", "r²SCAN+rVV10": 48.7, "r²SCAN": 56.8, "PBEsol": 51.5, "LDA": 40.2, "HSE06": 52.3}, {"member": "n = 2 (Zr30Ge2O64)", "r²SCAN+rVV10": 35.7, "r²SCAN": 40.1, "PBEsol": 37.1, "LDA": 30.7, "HSE06": 38.0}, {"member": "n = 4 (Zr28Ge4O64)", "r²SCAN+rVV10": 29.9, "r²SCAN": 32.3, "PBEsol": 31.3, "LDA": 28.7, "HSE06": 30.5}], "agreement": {"margin": 0.4, "all methods": {"on_each_member's_sign": {"agree": 3, "disagree": 0}, "on_each_pair's_order": {"agree": 3, "disagree": 0}}, "r²SCAN against r²SCAN+rVV10": {"on_each_member's_sign": {"agree": 3, "disagree": 0}, "on_each_pair's_order": {"agree": 3, "disagree": 0}, "mean_difference": 4.97, "mean_absolute_difference_as_percent_of_the_mean_size": 13.0, "mean_absolute_difference_in_changes_between_members_as_percent_of_their_mean_size": 30.3}, "PBEsol against r²SCAN+rVV10": {"on_each_member's_sign": {"agree": 3, "disagree": 0}, "on_each_pair's_order": {"agree": 3, "disagree": 0}, "mean_difference": 1.87, "mean_absolute_difference_as_percent_of_the_mean_size": 4.9, "mean_absolute_difference_in_changes_between_members_as_percent_of_their_mean_size": 7.4}, "LDA against r²SCAN+rVV10": {"on_each_member's_sign": {"agree": 3, "disagree": 0}, "on_each_pair's_order": {"agree": 3, "disagree": 0}, "mean_difference": -4.9, "mean_absolute_difference_as_percent_of_the_mean_size": 12.9, "mean_absolute_difference_in_changes_between_members_as_percent_of_their_mean_size": 38.8}, "HSE06 against r²SCAN+rVV10": {"on_each_member's_sign": {"agree": 3, "disagree": 0}, "on_each_pair's_order": {"agree": 3, "disagree": 0}, "mean_difference": 2.17, "mean_absolute_difference_as_percent_of_the_mean_size": 5.7, "mean_absolute_difference_in_changes_between_members_as_percent_of_their_mean_size": 16.0}}}, {"quantity": "the monoclinic phase's mean static permittivity", "methods_and_checks": ["DFT, for one domain at 0 K, from structures that the learned potential PET-MAD proposed. Each functional has its own relaxations. Against measurements, the static permittivity of stress-free cells in r²SCAN+rVV10 had errors of −31 to +145% (8 values) in HfO2 and its alloys and −11 to +27% (6 values) in ZrO2 and its alloys."], "members": [{"member": "n = 0 (Zr32O64)", "r²SCAN+rVV10": 19.8, "r²SCAN": 20.1, "PBEsol": 20.6, "LDA": 19.5, "HSE06": 19.2}, {"member": "n = 2 (Zr30Ge2O64)", "r²SCAN+rVV10": 19.3, "r²SCAN": 19.5, "PBEsol": 20.2, "LDA": 19.5, "HSE06": 18.8}, {"member": "n = 4 (Zr28Ge4O64)", "note": "In r²SCAN+rVV10 and r²SCAN the monoclinic cell lies 25 to 26% of the way from the pure phase to the polar phase, so its permittivity can be far from an undistorted one's.", "r²SCAN+rVV10": 19.2, "r²SCAN": 19.4, "PBEsol": 19.8, "LDA": 18.9, "HSE06": 18.6}], "agreement": {"margin": 0.2, "all methods": {"on_each_member's_sign": {"agree": 3, "disagree": 0}, "on_each_pair's_order": {"agree": 1, "disagree": 0, "too_close_to_tell": 2}}, "r²SCAN against r²SCAN+rVV10": {"on_each_member's_sign": {"agree": 3, "disagree": 0}, "on_each_pair's_order": {"agree": 2, "disagree": 0, "too_close_to_tell": 1}, "mean_difference": 0.233, "mean_absolute_difference_as_percent_of_the_mean_size": 1.2, "mean_absolute_difference_in_changes_between_members_as_percent_of_their_mean_size": 16.7}, "PBEsol against r²SCAN+rVV10": {"on_each_member's_sign": {"agree": 3, "disagree": 0}, "on_each_pair's_order": {"agree": 2, "disagree": 0, "too_close_to_tell": 1}, "mean_difference": 0.767, "mean_absolute_difference_as_percent_of_the_mean_size": 3.9, "mean_absolute_difference_in_changes_between_members_as_percent_of_their_mean_size": 50.0}, "LDA against r²SCAN+rVV10": {"on_each_member's_sign": {"agree": 3, "disagree": 0}, "on_each_pair's_order": {"agree": 1, "disagree": 0, "too_close_to_tell": 2}, "mean_difference": -0.133, "mean_absolute_difference_as_percent_of_the_mean_size": 1.4, "mean_absolute_difference_in_changes_between_members_as_percent_of_their_mean_size": 83.3}, "HSE06 against r²SCAN+rVV10": {"on_each_member's_sign": {"agree": 3, "disagree": 0}, "on_each_pair's_order": {"agree": 2, "disagree": 0, "too_close_to_tell": 1}, "mean_difference": -0.567, "mean_absolute_difference_as_percent_of_the_mean_size": 2.9, "mean_absolute_difference_in_changes_between_members_as_percent_of_their_mean_size": 16.7}}}]}